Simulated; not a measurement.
{"step": "Rh(acac)(cod)* → Rh(cyclo[CH2CH2CHCHCH2CHCHCH])(acac)* + H*", "covered_by": "B*, 20 in the cell, or 11.2 a nm²", "abbreviations": {"acac": "acetylacetonate, C5H7O2", "cod": "1,5-cyclooctadiene, C8H12"}, "face": "Rh(211)", "about": "Part of a network of reactions for the thermal atomic layer deposition of Rh on itself. The slab was cut from the crystal at rev-vdW-DF2's lattice (a = 3.811 Å), and is 8.4 Å thick, with its lowest 50% of atoms held. It has (111) terraces three atoms wide, between (100) steps. In rev-vdW-DF2's tests of this slab with Cl, CO and an adatom, a finer k-mesh than the energies' moved an energy of adsorption by up to 0.02 eV (1.3%), a wider cell (where the site was the same) by 0.006 eV (0.4%), and more held layers by 0.03 eV (1.7%), where the percentages are of those energies' mean size. The clean slab has no moment in rev-vdW-DF2, but r²SCAN+rVV10 has a magnetic state that is 2 meV an atom lower, which isn't used.", "method": "Plane-wave PAW DFT in our DFT code. rev-vdW-DF2 made the structures and vibrations, from starts that learned potentials proposed, and r²SCAN+rVV10, optB88-vdW and RPBE are single points on those structures. optB88-vdW is close kin to rev-vdW-DF2, so their agreement shows little. RPBE has no dispersion, so it binds large fragments too weakly, to the slab and to each other. A star marks what is adsorbed. Energies are electronic, with no zero-point energy unless they say so. PET-MAD ran with D3 dispersion. The slab is Rh120, with its lowest 60 atoms held, in a cell of 1.78 nm² by 27.5 Å, with a dipole correction. Its k-mesh is 2×2 shifted for structures and 2×2 shifted for energies, which are extrapolated from a Gaussian smearing of 0.2 eV. Each energy had a search for lower electronic states. rev-vdW-DF2's also tested for a magnet, and the other methods have spin only where it found one. In a bond or a structure the slab's atoms are marked (s) and the layer's (l), and z is from the slab's highest atom under the layer alone. Atoms count as bonded within 1.22 times the sum of their covalent radii plus 0.1 Å, and hollows of different stacking aren't told apart. Wavenumbers are with the slab held still, so by the reduced mass the stretch of a bond to one of its atoms is too low, by up to about half where that atom is much the lighter. The layer is held still too, so the stretch of a heavy atom's bond to one of its light atoms can be several times too low. The layer serves as the surface. Its atoms stay near their places in the lowest arrangement found in which all touch the slab, and none of the slab's moves by over about 1.8 Å. Each energy is taken against that layer alone. Whatever the equation names is added to the whole layer. Whether such a layer would form, or last at a process's temperature, isn't tested here. Each reactant and product is at its lowest found, in a cell of its own with the whole layer.", "the_layer_alone_in_rev-vdW-DF2": {"copies_by_their_bonds": {"B to 5 Rh": 11, "B to 6 Rh": 6, "B to 7 Rh": 2, "B to 3 Rh": 1}, "contacts_of_bonding_length_between_copies": {"B–B": 2}, "copies_under_a_slab_atom": 9, "it_rebuilds_the_face": "It moves atoms of the slab by up to about 1.6 Å."}, "search": "The learned potential PET-MAD began 18 scans and 40 guesses with the bonds half made, and refined the lowest. Another search began from a low pose of Rh(acac)(cod)* that DFT had relaxed, and DFT also tried pulling that apart. DFT tried only the lowest few paths, and a lower one may exist. Moves between sites are taken to be faster than the step.", "known_errors": ["Against 15 barriers of small molecules on Ru, Rh, Ir and NiAl, derived from measurements (three are those of functionals that match molecular beams, one of them RPBE), the mean absolute error was 0.41 eV (46% of the mean size) in rev-vdW-DF2, 0.50 (55%) in r²SCAN+rVV10, 0.35 (39%) in optB88-vdW and 0.16 (18%) in RPBE. On average rev-vdW-DF2 put the 7 from the gas 0.56 eV (77%) too low, the 5 splittings on the surface 0.29 eV (31%) too low and the 3 recombinations 0.28 eV (22%) too high. In rev-vdW-DF2, 29 differences between them of over 0.2 eV (0.87 on average) were 58% off, and 86% had the right sign. So rev-vdW-DF2 missed our pass mark (0.2 eV and 25%, with differences under 50% off and 85% right in sign). RPBE met it. Trends between faces are barely tested. No measured case had a halogen, a precursor or a large ligand, or was on Mo or a silicide.", "In all 26 whole reactions that were checked against tabulated enthalpies (of metal halides, carbonyls and RuO₄), all four methods put the way from the gaseous precursor to the film too far uphill, by a mean 1.6 to 1.9 eV a molecule (47% to 57% of the mean size). Their spread doesn't show this error, and how it's shared among the steps is unknown.", "That check is of clean faces. Among spectators only two values were checked, water's binding among O on Ru and CO's barrier to burning among O on Rh (with 0.44 of a layer, against the measured 0.5), and the mean absolute error was 0.18 eV (20% of the mean size) in rev-vdW-DF2, 0.33 (37%) in r²SCAN+rVV10, 0.18 (21%) in optB88-vdW and 0.27 (30%) in RPBE. These are too few for a pass.", "A lower arrangement may exist. A fragment that is no step's reactant has seldom had such a start.", "Of 161 random states and tops on covered faces, a search twice as long from another seed found one lower by over 0.1 eV for 29 (18%), by 1.12 eV at most, and only a higher one for 25. It found one for 1 of the 2 that had none.", "In 14 random cases with no spin in the narrower cells, VASP's r²SCAN+rVV10 gave the saddles' heights over their two ends within 0.008 eV of this program's on average (1.0% of their mean size), and 0.04 eV at worst."], "outcome": "The top is a saddle that was converged on DFT's forces, with a negative curvature along its mode. DFT relaxations from its two sides gave the structures before and after it. Those could stop at 0.05 eV/Å, so either may be a shelf and no true minimum.", "top_above_the_reactants_eV": {"covered": {"rev-vdW-DF2": 0.86, "r²SCAN+rVV10": 0.9, "optB88-vdW": 1.11, "RPBE": 1.48, "range": "0.62 eV, 57% of their mean size (0.25 eV without RPBE)"}, "clean": {"rev-vdW-DF2": 0.4, "r²SCAN+rVV10": 0.38, "optB88-vdW": 0.51, "RPBE": 0.5}}, "top_above_the_free_molecule_eV": {"covered": {"rev-vdW-DF2": -2.13, "r²SCAN+rVV10": -2.66, "optB88-vdW": -2.0, "RPBE": 1.6, "range": "4.26 eV, 203% of their mean size (0.66 eV without RPBE)", "signs": "differ, but only by RPBE's"}, "clean": {"rev-vdW-DF2": -3.11, "r²SCAN+rVV10": -3.87, "optB88-vdW": -2.95, "RPBE": 0.34}}, "rise_of_the_top_from_the_clean_face_eV": {"rev-vdW-DF2": 0.98, "r²SCAN+rVV10": 1.21, "optB88-vdW": 0.95, "RPBE": 1.25, "range": "0.30 eV, 27% of their mean size (0.26 eV without RPBE)", "signs": "agree"}, "rates": {"about": "By transition-state theory, at kT/h over the highest in free energy of the top and the two sides, with no tunnelling, diffusion or count of equivalent paths. Where two fragments meet, a constant is per site, and is to be multiplied by both coverages. The adsorbate's atoms vibrate harmonically on a rigid slab, with imaginary modes and those under 50 cm⁻¹ raised to that, which understates the entropy of what is loosely bound. They leave out the layer's own vibrations and the entropy of its arrangements. The products apart have no energy here, so no rise to them is counted.", "°C": [200, 300, 400], "forward": {"rev-vdW-DF2_zero_point_change_to_the_top_eV": -0.18, "rev-vdW-DF2_prefactor_over_the_top_at_300_°C_per_s": "3.4e+12", "log10_rate_constant_per_s": {"rev-vdW-DF2": [5.2, 6.6, 7.5], "r²SCAN+rVV10": [4.8, 6.2, 7.2], "optB88-vdW": [2.6, 4.4, 5.7], "RPBE": [-1.3, 1.2, 2.9], "range": [6.5, 5.4, 4.6], "range_without_RPBE": [2.6, 2.2, 1.8]}}, "from_the_gas": {"about": "Of an ideal gas that is trapped at every collision, and then either leaves or takes this step, on 15 sites a nm².", "collisions_per_site_and_s_at_10_Pa": [4600.0, 4200.0, 3800.0], "log10_chance_per_collision": {"rev-vdW-DF2": [0.0, 0.0, 0.0], "r²SCAN+rVV10": [0.0, 0.0, 0.0], "optB88-vdW": [0.0, 0.0, 0.0], "RPBE": [-23.0, -20.3, -18.3], "range": [23.0, 20.3, 18.3], "range_without_RPBE": [0.0, 0.0, 0.0]}}}, "in_rev-vdW-DF2": {"apart": {"Rh(acac)(cod)*": "Rh to 1 Rh; C to 1 Rh (×3); O to 1 B; O to 1 Rh"}, "along_the_path": {"before": {"eV_against_the_top_on_the_structures_mesh": -0.49, "parting_C23–H24_Å": 1.1, "bonded": "Rh to 1 B and 4 Rh; C to 1 Rh (×4); O to 1 Rh (×2)"}, "top": {"eV_against_the_top_on_the_structures_mesh": 0.0, "parting_C23–H24_Å": 1.36, "bonded": "Rh to 1 B and 4 Rh; C to 1 Rh (×5); O to 1 Rh (×2); H to 1 Rh"}, "after": {"eV_against_the_top_on_the_structures_mesh": -0.68, "parting_C23–H24_Å": 2.53, "bonded": "Rh to 1 B and 4 Rh; C to 1 Rh (×4); O to 1 Rh (×2); H to 2 Rh; C to 2 Rh; H to 1 Rh"}}, "at_the_top": {"bonds_to_the_slab_Å": {"Rh1–B(l)": [2.09], "Rh1–Rh(s)": [2.97, 3.03, 3.09, 3.09], "C6–Rh(s)": [2.22], "O7–Rh(s)": [2.07], "C8–Rh(s)": [2.23], "C10–Rh(s)": [2.24], "O15–Rh(s)": [2.12], "C23–Rh(s)": [2.29], "H24–Rh(s)": [1.8], "C26–Rh(s)": [2.12]}, "own_bonds_Å": {"C2–C6": 1.52, "Rh1–O7": 2.32, "C6–O7": 1.37, "C6–C8": 1.47, "C8–C10": 1.44, "C10–C11": 1.51, "Rh1–O15": 2.21, "C10–O15": 1.35, "Rh1–C16": 2.11, "Rh1–C18": 2.19, "C16–C18": 1.42, "C18–C20": 1.52, "C20–C23": 1.53, "C23–H24": 1.36, "C23–C26": 1.47, "Rh1–C28": 2.09, "C26–C28": 1.49, "C28–C30": 1.55, "C16–C33": 1.51, "C30–C33": 1.54}, "bader_charge_e": -0.55, "bader_charges_e": {"Rh1": 0.46, "C2": 0.02, "C6": 0.49, "O7": -1.0, "C8": -0.1, "C10": 0.54, "C11": 0.03, "O15": -1.04, "C16": -0.07, "C18": -0.08, "C20": 0.06, "C23": -0.07, "C26": -0.12, "C28": -0.05, "C30": 0.04, "C33": 0.05}, "work_function_eV": {"the_layer_alone": 5.22, "with_it": 4.07}, "wavenumbers_cm-1": "532i 51 78 81 93 119 136 139 159 165 180 185 208 225 238 249 251 259 278 306 312 333 343 372 403 418 423 465 478 485 508 549 566 577 617 635 696 733 778 793 808 824 840 845 864 869 926 934 943 959 968 981 984 989 998 1012 1041 1068 1088 1112 1123 1152 1157 1171 1201 1204 1219 1244 1247 1274 1284 1300 1310 1330 1338 1345 1353 1389 1399 1409 1415 1418 1420 1423 1443 1450 1498 2721 2870 2894 2897 2917 2929 2935 2943 2964 2964 2976 2981 2986 3000 3030 3031 3055 3091", "structure_Å": "Rh1 0.00 0.00 0.70; C2 3.45 -2.21 2.00; H3 2.93 -2.01 2.96; H4 4.53 -2.24 2.21; H5 3.14 -3.20 1.64; C6 3.12 -1.14 0.98; O7 1.89 -1.32 0.40; C8 3.56 0.22 1.30; H9 4.46 0.24 1.93; C10 2.83 1.46 1.29; C11 3.30 2.59 2.18; H12 3.04 3.56 1.73; H13 2.78 2.53 3.15; H14 4.39 2.55 2.35; O15 1.53 1.58 0.94; C16 0.18 -0.75 2.67; H17 1.10 -1.32 2.72; C18 -0.94 -1.40 2.10; H19 -0.76 -2.41 1.71; C20 -2.36 -1.18 2.59; H21 -2.34 -0.78 3.62; H22 -2.87 -2.16 2.64; C23 -3.24 -0.24 1.76; H24 -3.59 -1.07 0.74; H25 -4.28 -0.17 2.12; C26 -2.68 1.06 1.35; H27 -3.39 1.92 1.45; C28 -1.25 1.39 1.63; H29 -0.98 2.32 1.11; C30 -0.91 1.49 3.14; H31 -1.85 1.43 3.72; H32 -0.50 2.49 3.34; C33 0.08 0.41 3.63; H34 -0.19 0.05 4.64; H35 1.08 0.85 3.73; Rh(s) -0.46 0.39 -2.33; Rh(s) 1.35 2.12 -1.10; Rh(s) 1.94 -0.61 -1.54; Rh(s) -2.73 -0.04 -0.46; B(l) -0.86 -1.07 -0.87; Rh(s) 4.51 -1.39 -0.74; Rh(s) 4.05 1.30 -0.58"}}, "notes": ["Rh(acac)(cod)* is bound differently on the clean face (Rh to 5 Rh; C to 1 Rh (×4); O to 1 Rh (×2); H to 1 Rh), so the two faces' values are of unlike states.", "Rh(acac)(cod)* is taken as it lands from the gas, with no full bond from its Rh to the slab. A form with one may be much lower, and may be the one in which it lands on another face.", "The two faces' tops are bound in unlike ways, so their difference includes a change of path.", "In RPBE the reactant lies above the free molecule at this structure, so barriers and rates from that state mean little there."], "doubts": ["Some of these results are doubtful; see the notes after them."], "notes_on_the_results": {"doubts": ["Rh(acac)(cod)* moves an atom of the slab or the layer by 0.93 Å, so it doesn't simply lie on the face as that was cut."]}, "run_times": ["a search for a fragment's layers with the learned potential PET-MAD (162 atoms): 10,032 s on 16 vCPUs (AMD EPYC).", "anneals by molecular dynamics, and relaxations with a learned potential, and not DFT (140 atoms): 76 s on one shared H100.", "relaxations with a learned potential, and not DFT (140 atoms): 1 s on one shared H100.", "rev-vdW-DF2 relaxation of a slab in our DFT code, 5 runs (140 atoms): 194 to 509 s each on 16 vCPUs (AMD EPYC, Intel Xeon).", "rev-vdW-DF2 single point on a slab in our DFT code, with a search for lower electronic states, 4 runs (140 to 175 atoms): 91 to 1,140 s each on 16 vCPUs (AMD EPYC, Intel Xeon).", "a search for a fragment's poses with the learned potential PET-MAD (175 atoms): 4,739 s on 16 vCPUs (Intel Xeon).", "a search for a step's saddles with the learned potential PET-MAD, 2 runs (175 atoms): 1,443 to 4,115 s each on 16 vCPUs (AMD EPYC, Intel Xeon).", "rev-vdW-DF2 search for a saddle and its ends in our DFT code, with the learned potential PET-MAD choosing the steps, 3 runs (175 atoms): 4,577 to 19,062 s each on 16 vCPUs (Intel Xeon).", "r²SCAN+rVV10 single point on a slab in our DFT code, with a search for lower electronic states, 2 runs (140 to 175 atoms): 458 to 618 s each on 16 vCPUs (AMD EPYC, Intel Xeon).", "optB88-vdW single point on a slab in our DFT code, with a search for lower electronic states, 2 runs (140 to 175 atoms): 116 to 731 s each on 16 vCPUs (AMD EPYC, Intel Xeon).", "RPBE single point on a slab in our DFT code, with a search for lower electronic states, 2 runs (140 to 175 atoms): 81 to 86 s each on 16 vCPUs (AMD EPYC).", "rev-vdW-DF2 force constants of an adsorbate by finite differences in our DFT code, 6 runs (175 atoms): 1,977 to 7,243 s each on 16 vCPUs (AMD EPYC, Intel Xeon)."]}